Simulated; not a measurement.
{"material": "amorphous Si₆₀P₃₀Al₁₀ oxide", "nominal_atomic_percent": {"Al": 3.23, "O": 67.74, "P": 9.68, "Si": 19.35}, "how_its_cells_were_made": "The learned potential PET-MAD-S 1.6 cooled 6 melts of about 99 atoms (starting temperature 4100 to 4500 K) at 89 to 99 K/ps, with its pressure corrected to DFT's, to 45% of their starting temperature, and then to 300 K in a few ps. VASP, in r²SCAN+rVV10 without spin, then relaxed each glass's atoms and volume at 0 K. Springs kept the hot anions from pairing. So fast a quench leaves more disorder than a real glass has, and the composition may really crystallise or unmix.", "cell": "Number 3 of 6. One cell's values scatter about the glass's.", "atoms_in_the_cell": {"Al": 3, "O": 65, "P": 9, "Si": 19}, "structure": {"method": "A learned potential's quench, last relaxed in r²SCAN+rVV10 by our DFT code.", "cubic_cell_side_angstrom": 11.278, "positions_angstrom": {"Al": [[4.2, 7.9, 1.59], [7.12, 3.31, 2.52], [2.34, 3.99, 9.93]], "O": [[1.7, 4.17, 0.28], [6.19, 2.37, 6.39], [9.03, 6.2, 6.31], [7.78, 9.07, 2.75], [0.96, 0.01, 9.95], [10.16, 1.37, 8.89], [4.91, 6.47, 0.36], [8.06, 9.54, 0.3], [0.48, 4.72, 2.34], [4.28, 11.24, 6.0], [5.25, 10.7, 10.5], [5.8, 8.87, 4.41], [9.72, 0.74, 1.07], [10.7, 5.41, 0.15], [5.52, 0.9, 8.43], [7.77, 2.26, 8.56], [2.88, 2.1, 5.67], [10.94, 5.72, 4.59], [3.26, 7.62, 9.86], [1.07, 4.66, 8.94], [0.75, 9.78, 3.21], [6.74, 4.87, 6.6], [3.8, 4.99, 9.73], [0.03, 3.53, 6.82], [6.88, 7.54, 7.07], [6.46, 4.54, 1.5], [8.79, 2.49, 10.78], [3.07, 0.68, 0.05], [6.44, 11.25, 3.62], [4.51, 4.1, 5.35], [7.47, 0.12, 6.99], [0.5, 10.55, 5.67], [5.32, 6.72, 2.69], [9.61, 10.28, 7.0], [2.43, 2.32, 9.43], [10.06, 9.7, 9.94], [8.72, 2.95, 1.94], [5.68, 7.01, 9.25], [1.83, 6.69, 3.68], [3.23, 11.05, 8.88], [6.85, 3.64, 4.18], [8.1, 0.21, 9.85], [1.09, 8.71, 10.52], [0.54, 9.4, 8.06], [4.39, 1.4, 3.87], [5.62, 8.89, 1.2], [10.76, 8.11, 5.94], [3.52, 8.59, 2.99], [5.29, 9.44, 8.19], [10.94, 2.93, 0.82], [7.66, 8.92, 9.13], [4.1, 7.02, 4.99], [2.41, 4.47, 6.9], [3.27, 9.39, 0.37], [6.07, 1.91, 2.11], [2.0, 4.2, 4.35], [2.22, 8.94, 5.15], [9.21, 0.96, 5.31], [8.11, 9.93, 5.16], [2.48, 7.25, 0.9], [2.37, 0.09, 4.3], [4.62, 11.17, 1.9], [6.88, 6.54, 4.71], [0.4, 6.03, 7.08], [7.42, 7.03, 1.09]], "P": [[1.39, 10.11, 4.47], [9.55, 2.18, 0.92], [0.28, 4.43, 0.81], [3.51, 0.81, 5.11], [8.85, 1.56, 9.48], [8.67, 11.11, 6.04], [2.42, 8.21, 11.03], [5.41, 0.8, 2.84], [0.87, 4.55, 7.44]], "Si": [[4.42, 6.4, 10.04], [0.98, 5.32, 3.74], [7.21, 8.65, 1.29], [8.49, 9.92, 10.1], [7.43, 6.28, 6.23], [6.17, 6.06, 1.39], [6.38, 8.25, 8.42], [4.14, 10.82, 0.37], [2.96, 3.76, 5.55], [7.05, 9.76, 3.97], [2.37, 0.8, 9.84], [6.1, 3.76, 5.58], [4.83, 10.82, 8.9], [0.31, 9.88, 9.59], [10.58, 6.49, 5.96], [2.87, 7.78, 4.19], [11.01, 9.51, 6.68], [6.74, 1.46, 7.57], [5.53, 7.28, 4.26]]}}, "density": {"method": "The volume that VASP's r²SCAN+rVV10 gave after the learned potential's quench.", "known_error": "It was 4% from the measured density (root mean square) in 45 oxide glasses and dense films.", "g_per_cm3": 2.24}, "thermal_conductivity": {"method": "Calculated by the harmonic theory of Allen and Feldman, in r²SCAN+rVV10 without spin, by our plane-wave PAW DFT code. That relaxed the cell's atoms again at its volume, to 0.003 eV/Å, and found its force constants by perturbation theory, at 500 eV and Γ. They were interpolated to 4×4×4 wavevectors, with the long-ranged forces of the Born charges. A mode's diffusivity sums its couplings to the others by the heat flux, and we gave that sum's delta function a Gaussian's standard deviation of 1.6 meV, which is four spacings of the lower half of the modes. The modes have Bose–Einstein statistics, and the structure is frozen at every temperature. Anharmonicity, the long free paths of sound waves, any electrons' heat and a film's interfaces are left out.", "known_error": "It usually reads low, and it failed its check on films. For about 55 bulk oxide glasses at room temperature, it gave a median 0.8 of the measured value, and 0.65 to 1.1 for eight in ten. About a quarter of those were measured as diffusivities, which we multiplied by our own heat capacities. For 19 oxide and nitride films the median was 0.8 too, but that range was 0.5 to 1.6, and it predicted the changes between one laboratory's films no better than assuming none. In–Zn and In–Ga–Zn oxides read 0.45 to 0.75, and no oxide of Hf or Zr could be checked. Other temperatures are nearly unchecked, and the cold values can be much lower still, as Si₃N₄'s was at 100 K.", "at_300_k_w_per_m_k": 0.827, "along_x_y_and_z_at_300_k_w_per_m_k": [0.856, 0.834, 0.79], "by_temperature_w_per_m_k": {"100 K": 0.412, "150 K": 0.571, "200 K": 0.683, "250 K": 0.765, "300 K": 0.827, "400 K": 0.912, "500 K": 0.966, "600 K": 1.0}}, "dielectric_response": {"method": "Perturbation theory in r²SCAN+rVV10 by our DFT code, on a shifted 2×2×2 mesh, with the ions' part from the harmonic modes at Γ. One soft mode can dominate that part in a cell.", "known_error": "These weren't themselves checked against measurements. In 356 oxide cells both constants were a median 2% above those of a method in VASP, whose static constant erred by about 25% against measured oxides. That one was 1.6 to 1.8 times too high for five of nine films with much La or Zr, and only 0.4 to 0.6 of the four highest measured constants, those of Nb₂O₅, SrTa₂O₆, LaLuO₃ and a bismuth borate.", "electronic_dielectric_constant": 2.15, "static_dielectric_constant": 4.21, "mean_born_charges_e": {"Al": 2.78, "O": -1.55, "P": 3.38, "Si": 3.28}}, "run_times": ["r²SCAN+rVV10 relaxation, perturbation theory with a field and Allen–Feldman sums in our DFT code (96 atoms): 394 s on 16 vCPUs (AMD EPYC)."]}